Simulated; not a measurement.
{"formula": "WMoNi2P4", "space_group": "P-6m2", "property": "plasma frequency and Fermi velocity", "method": {"name": "r²SCAN", "program": "The DFT code and BoltzTraP2 26.3.1", "known_error": "In our tests on 28 metals, its plasma frequencies missed the measured ones by 13% in the median and were mostly too high, most of all in the magnets Fe and FeSn, at 1.7 and 2.6 times the measured."}, "notes": ["BoltzTraP2 interpolated the bands from 400 irreducible k-points. The sums over the Fermi surface are at 300 K, without spin–orbit coupling. The plasma frequency is Drude's, unscreened. All electrons are taken to have one mean free path λ, which isn't calculated. Correlations that make electrons heavier are left out."], "values": {"plasma_frequency_eV": 3.45, "rms_fermi_velocity_1e5_m_per_s": 4.99, "resistivity_times_mean_free_path_1e-16_ohm_m2": 21.1, "lowest_plasma_frequency_eV": 3.38, "highest_plasma_frequency_eV": 3.59, "resistivity_times_mean_free_path_along_best_axis_1e-16_ohm_m2": 20.5, "resistivity_times_mean_free_path_along_worst_axis_1e-16_ohm_m2": 21.4}, "structure": {"cell": {"a": 3.331, "c": 11.153}, "sites": [["W", "1a", 0, 0, 0], ["Mo", "1b", 0, 0, 0.5], ["Ni", "2g", 0, 0, 0.2505], ["P", "2h", "1/3", "2/3", 0.138], ["P", "2i", "2/3", "1/3", 0.3627]], "relaxed_in": "r²SCAN", "starting_structure": "a calculated one from the Open Quantum Materials Database"}, "ground_state": {"method": "r²SCAN", "program": "dft", "energy_above_hull_meV_per_atom": 0, "magnetic_order": "none"}, "notes_on_the_results": {"notes": ["The plasma frequency is 3.38 eV in the ab plane and 3.59 along c, with a root mean square of 3.45. On their own k-mesh, these sums have 0.25 states per eV and atom at the Fermi level.", "The resistivity times λ is 21.4 × 10⁻¹⁶ Ω m² in the ab plane and 20.5 along c, with a harmonic mean of 21.1."]}, "run_times": {"this_property": ["r²SCAN single point with band energies, 2 runs (8 atoms, 576 k-points): 17 s (bands at 72 k-points) and 25 s (bands at 176 k-points) on 4 vCPUs (AMD EPYC).", "r²SCAN single point with band energies, 3 runs (8 atoms, 576 k-points): from 12 s (bands at 400 k-points) to 16 s (bands at 320 k-points) on 16 vCPUs, summing to 41 s.", "BoltzTraP2, band interpolation and Boltzmann transport, 3 runs (8 atoms, 4 bands): from 4 s (400 irreducible k-points) to 5 s (176 irreducible k-points) on 4 vCPUs (AMD EPYC), summing to 14 s.", "Together these used 15 vCPU-minutes."]}}